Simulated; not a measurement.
{"formula": "RaAgF6", "space_group": "R-3m", "property": "optical response and colour of a metal", "method": {"name": "r²SCAN", "program": "dft", "known_error": "In our tests on 21 metals, its reflectance near 633 nm missed the measured one by 4 percentage points in the median, but by 19 to 28 in copper, TiN and AuAl₂, and in an earlier test by 38 in VN."}, "notes": ["The spectrum is that of independent particles, without local fields or spin–orbit coupling. The free electrons' damping isn't calculated, but taken as 0.1 eV. The transitions between bands are smeared by 0.1 eV, and their lifetimes, which would smooth peaks and dips, are left out.", "A reflectance is a flat surface's at normal incidence, and the colour is that of its mirror reflection in daylight. They and ε are means over polarisations. The film is free-standing and has that mean ε, and the sunlight is AM1.5G. The sphere is far smaller than the wavelength, and a value for a range is a mean over photon energy.", "These are the figures of the magnetic order that is given, and can change much with that order. The plasma energy and colour can be far off if the moments are false.", "The lowest plasmon is taken as the first energy at which ε₁ rises through zero with an ε₂ under 2, or under 5 if that zero is sharp. The strongest peak of energy loss can lie far higher.", "The remaining notes are on the crystal's structure and ground state.", "Nearly all the compounds of Ra from which the hull is built are copies of like elements' compounds, so a missing competing phase is likelier than usual.", "Without a U, r²SCAN can turn an insulating oxide or halide with moments into a metal.", "r²SCAN can give a metal moments that are too large, or that the real one lacks, and can choose the wrong order."], "caution": "The crystal's structure or ground state is in some doubt; see the notes after the results.", "structure": {"cell": {"a": 7.661, "c": 7.371}, "sites": [["Ag", "3a", 0, 0, 0], ["Ra", "3b", 0, 0, 0.5], ["F", "18h", 0.1169, 0.8831, 0.167]], "relaxed_in": "r²SCAN", "starting_structure": "a guess, made by putting other elements into another crystal's structure, with its cell estimated from like compounds, by learned potentials and a fit to DFT's volumes"}, "values": {"unscreened_plasma_energy_of_free_electrons_eV": 1.33, "least_unscreened_plasma_energy_over_polarisations_eV": 1.15, "polarisation_of_plasmon_and_onset": "along c", "lowest_plasmon_eV": 0.91, "interband_onset_eV": null, "width_of_clear_window_above_plasmon_eV": 1.26, "reflectance_percent": {"450 nm": 19, "550 nm": 16, "633 nm": 13, "650 nm": 12}, "permittivity_at_633_nm": {"ε1": 4.5, "ε2": 0.34}, "interband_ε2": {"0.5 eV": 0.05, "0.75 eV": 0.0, "1 eV": 0.0, "1.25 eV": 0.0, "1.5 eV": 0.03, "2 eV": 0.37, "3 eV": 4.0, "5 eV": 0.22}, "colour_CIELAB": {"L*": 46, "a*": -1, "b*": -7, "C*": 7}, "sunlight_absorbed_by_an_opaque_piece_percent": 84, "daylight_through_a_10_nm_film_percent": 84, "width_of_hyperbolic_range_eV": 0.13, "absorption_of_a_small_sphere_in_water_um2_per_um3": {"400 to 700 nm": 6.7, "700 to 1350 nm": 0.52}, "mean_interband_ε2_from_800_to_2500_nm": 0.0}, "ground_state": {"method": "r²SCAN", "program": "dft", "energy_above_hull_meV_per_atom": 0, "magnetic_order": "ferromagnetic", "kind_of_order_is_decided_in_this_method": false}, "notes_on_the_results": {"notes": ["The free electrons' plasma energy is 1.33 eV (1.2 across c and 1.6 along c). The plasmon is given for light polarised along c, where the crystal conducts best. With the transitions between bands, the lowest plasmon lies at 0.91 eV, where that polarisation's ε₁ rises through zero and ε₂, with the free electrons' part, is 0.34. By axis, the lowest plasmons are: 0.70 eV across c and 0.91 eV along c.", "Up to 8 eV, the mean ε₂ of the transitions between bands has local peaks of 4.2 at 3.1 eV and 7.3 at 4.0 eV. For light polarised along c, the ε₂ of the transitions between bands is already over 1 at 0.3 eV, the lowest energy that is looked at, so no onset is given. But it falls under 1 higher up. Counting only energies below 5 eV, it stays there longest from 0.42 eV, and that stretch ends at 2.17 eV. It stays under 1 from the plasmon up to 2.17 eV, which is a clear window of 1.26 eV.", "Between 0.5 and 5 eV, a small sphere of it in water absorbs with its most prominent peak at 4.72 eV, where its cross-section for each volume is 203 μm² per μm³ and ε is −2.6 + 1.2i for the polarisation that absorbs most. The sphere's plasmon needs ε₁ near −3.5 and a small ε₂.", "From 0.74 eV to 0.87 eV the crystal is hyperbolic: ε₁ is negative for one polarisation and positive for another, and in both larger in size than ε₂. The loss matters least at 0.79 eV, where ε is 0.87 + 0.26i across c and −1.6 + 0.53i along c. Its lower end is set by the positive ε₁, and just beyond it ε is 0.31 + 0.33i across c. Its upper end is set by the negative ε₁, and just beyond it ε is −0.37 + 0.38i along c.", "The remaining notes are on the crystal's structure and ground state.", "The magnetic order is undecided, since the lowest states are too close to rank with confidence.", "The Ag ions lie on a symmetry axis and, by a rough count from the net moment, may have their d level partly filled. Uniform strains that split it led to no clearly lower state, but no run started from a Jahn–Teller distortion that alternates from ion to ion. So r²SCAN could have missed a gap that needs such a distortion, or an order of the orbitals or charges."]}, "run_times": {"this_property": ["r²SCAN single point with independent-particle optics (8 atoms, 800 k-points, 44 empty bands, k·p interpolation between the k-points, spin-polarised): 5.2 min on 16 vCPUs (AMD EPYC)."]}}